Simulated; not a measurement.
{"property": "capture of carriers at a defect's level", "host": "wurtzite AlN", "formula": "AlN", "space_group": "P6_3mc", "defect": "O on a site of N next to a vacancy of N", "symbol": "O_N–v_N", "level": "(+1/0)", "series": ["Capture at the levels of O_N–v_N in wurtzite AlN", "Capture at the (+1/0) level of O_N in wurtzite AlN, alone and with a neighbouring defect", "Capture at the (+1/0) level of v_N in wurtzite AlN, alone and with a neighbouring defect"], "method": "Every value is calculated by DFT, and not measured, in our plane-wave PAW DFT code. Each is under its method's name: the screened hybrid HSE06; DD-r²SCAN, which is r²SCAN with a share of 1/ε∞ = 0.236 of unscreened exact exchange; the middle-range hybrid HISS; or plain r²SCAN, whose gap is too narrow. The cell has 160 sites, on r²SCAN's lattice, with one mean-value k-point and smooth cutoffs centred on 510 eV (HSE06 and HISS) and 540 eV (DD-r²SCAN and r²SCAN). Each charge's start came from a search of many sites, shapes and spins in r²SCAN and HSE06, on an earlier build. HSE06 relaxed those starts. To find two states that a downhill path joins, one charge's structure is then given the other charge and relaxed. Each method relaxed both states at those spins, and followed each along the line through the minima, with closed shells kept unpolarised. Lower electronic states were searched for at both minima's structures, and not at the other points. The points take a looser SCF tolerance than the default, which moved a test's energy by under 0.2 meV. Where the carrier leaves its orbital on the defect, the difference of the two curves is extended as a straight line. Levels have Kumagai and Oba's correction (Phys. Rev. B 89, 195205), and count from that method's own band edges. The ions beyond the cell are added, as a second vibration that a point charge displaces, to the relaxation energies, Huang–Rhys factors, light, barriers and cross-sections. Cross-sections follow Alkauskas, Yan and Van de Walle (Phys. Rev. B 90, 075202), on each method's anharmonic curves. All take HSE06's electron–phonon coupling with the bands within 26 meV of the edge, uncorrected for the cell's charge, and a point charge's Sommerfeld factor at HSE06's harmonic mean mass. That analysis is by our own code. There is no spin–orbit coupling, dispersion term, vibrational entropy or narrowing of the gap by vibrations.", "lab_check": {"result": "This kind missed most of the marks that were set before it was compared with measurements. Only its levels passed. The figures are HSE06's, mostly for Si, Ge and GaN, and no gate oxide or silicon nitride was checked.", "levels": "Passed in HSE06 and DD-r²SCAN, and missed in the other two. 55 of 57 were found, and missed by 0.13 eV on average (10% of the gap), and by up to 0.67. DD-r²SCAN's missed by 0.13, HISS's by 0.18 and r²SCAN's by 0.28. Differences within a host missed by 0.14 eV, which is 90% of their mean size, though those over 0.2 eV had the right sign in 93% of pairs. The only three in oxides (Ga₂O₃ and ZnO) were all about 0.4 eV too shallow (34 to 71% of their depth). HSE06's gaps of GaN and AlN are 8% too narrow, and the other hybrids' 5 to 16% too wide. Oxides' gaps may be further off.", "relaxation_energies": "Missed. 20 were too large by 0.17 eV on average (53% of the measured mean), as an offset and not a factor, and the other hybrids' were larger still. In GaN about 0.07 eV of that comes from how the measured ones are defined. Changes within a host were good to 28%, and those over 0.1 eV had the right sign in 96% of pairs. Ten phonon energies were 37% too low, largely as they leave out the ions beyond the cell.", "light": "Missed. All 16 energies were too low, by 0.45 eV on average (17%; DD-r²SCAN's missed by 12% and HISS's by 11%) and by up to 1.3 in ZnO, though changes over 0.2 eV within a host all had the right sign. Ten widths in GaN were within 11% on average, but their order was unreliable.", "cross_sections": "Missed badly. 30 of 44 got a value. The 16 that release under three times their relaxation energy were off by a median factor of 10, and by up to 10⁵. The other 14 were off by a median factor of about 6,000, and by up to 10¹⁰ or more, nearly all too low, as were all 7 at attractive centres.", "barriers": "Missed. The cross-sections' own had a value for only 11, which missed by 0.02 eV on average, or as much as their size. Of the 16 classical barriers on the curves, 8 were under 0.1 eV, and the rest were 0.12 to 2.3 eV. So a high barrier or a small cross-section here doesn't show that the real capture is slow."}, "known_error": "A random sample, of 69 levels of 25 defects, was repeated in HSE06 in a cell about twice as large, at one k-point. In gaps over 2 eV the levels moved by 0.3% of the gap on average, the relaxation energies by 1.5% of their mean and the barriers by 5% of theirs. In narrower gaps those were 1.3%, 7% and 27%, the last mostly in a few cases. Cross-sections typically moved under twofold, but at worst by over 10⁵ (in Ge). By the later, fuller set of those repeats, about one in nine distances between the minima, and one in seven Huang–Rhys factors, moved by 10% or more. Searching 26 crossings in all coordinates changed their barriers by about 20% of their mean, and lowered 5 by over 0.1 eV. In a small cell, VASP's HSE06 repeated 172 sums of the two relaxation energies to 0.3% of their mean in the wider gaps, and to 0.5% in the narrower. In one more it ended in another electronic state, and was 55% higher. A barrier that rests on an extended curve is rough. Searching 61 defects again, with three times the random moves, found a lower state at 7 of their 183 stable charges (4%).", "definitions": "Q is the mass-weighted distance along the straight line from the higher charge's minimum (x = 0) to the lower's (x = 1). A charge's relaxation energy is its energy at the other's structure above its own minimum. Its phonon energy is from the cell's curvature along Q about that minimum, and its Huang–Rhys factor counts the phonons in its relaxation. A barrier on the curves is the least classical energy at which the two states meet, with the carrier at its band's edge. Tunnelling or a crossing off the line can make a real activation energy far lower, and a repulsive centre's field adds to it. Marcus's is (released − λ)²/4λ, for the mean relaxation energy λ, where the two are within twofold. A capture is inverted if it releases more than the final charge's relaxation energy. Light's energies are vertical ones, between the level and that band's edge. They're given where they lie in the gap and both charges keep the carrier on the defect, and don't show that it glows. A width is at half height, for a Gaussian. It takes one vibration along the line for all those in the cell, and so is narrower than they would give wherever soft and stiff ones both take part. A cross-section is for direct capture by many phonons alone, into one final structure, and is the coefficient over √(3kT/m), with the density-of-states mass. It leaves out capture through excited or hydrogen-like states, other vibrations, Auger capture and light, so a real one can be far larger. The carrier is taken to be in its band, though many oxides trap holes by themselves. A host's atom between the sites, with an empty site beside it, has sometimes just swung aside by about 1 Å, with its bonds whole. A small v is a vacancy.", "band_gap_eV": {"HSE06": 5.59, "DD-r²SCAN": 6.65, "HISS": 6.62, "r²SCAN": 4.91}, "level_above_valence_band_eV": {"HSE06": 3.9, "DD-r²SCAN": 4.58, "HISS": 4.54, "r²SCAN": 3.44}, "distance_between_the_minima_u½Å": {"HSE06": 1.44, "DD-r²SCAN": 1.45, "HISS": 1.47, "r²SCAN": 1.43}, "longest_move_of_an_atom_Å": {"HSE06": 0.16, "DD-r²SCAN": 0.16, "HISS": 0.17, "r²SCAN": 0.16}, "part_of_each_relaxation_energy_from_ions_beyond_the_cell_eV": 0.2, "states": [{"charge": 1, "net_spin_μB": 1, "structure_in_HSE06": "One O lies on a 4-fold site of N, with 4 Al at 1.90 to 1.99 Å. A 4-fold site of N is empty, 3.24 Å from the O.", "relaxation_energy_eV": {"HSE06": 0.86, "DD-r²SCAN": 0.9, "HISS": 0.93, "r²SCAN": 0.85}, "phonon_energy_meV": {"HSE06": 51, "DD-r²SCAN": 53, "HISS": 53, "r²SCAN": 51}, "Huang_Rhys_factor": {"HSE06": 15.0, "DD-r²SCAN": 15.0, "HISS": 16.0, "r²SCAN": 15.0}}, {"charge": 0, "net_spin_μB": 0, "structure_in_HSE06": "One O lies 0.33 Å from a 4-fold site of N, with 4 Al at 1.83 to 2.10 Å. A 4-fold site of N is empty, 3.39 Å from the O.", "relaxation_energy_eV": {"HSE06": 0.83, "DD-r²SCAN": 0.87, "HISS": 0.9, "r²SCAN": 0.82}, "phonon_energy_meV": {"HSE06": 52, "DD-r²SCAN": 53, "HISS": 53, "r²SCAN": 52}, "Huang_Rhys_factor": {"HSE06": 14.0, "DD-r²SCAN": 14.0, "HISS": 15.0, "r²SCAN": 14.0}}], "electron_capture": {"reaction": "O_N–v_N(+1) + e⁻ → O_N–v_N(0)", "centre": "attractive", "energy_released_eV": {"HSE06": 1.69, "DD-r²SCAN": 2.06, "HISS": 2.08, "r²SCAN": 1.47}, "barrier_rests_on_an_extended_curve_in": "HSE06", "Marcus's_barrier_eV": {"HSE06": 0.21, "DD-r²SCAN": 0.39, "HISS": 0.37, "r²SCAN": 0.12}, "emitted_light_eV": {"HSE06": 0.86, "DD-r²SCAN": 1.19, "HISS": 1.18, "r²SCAN": 0.65}, "its_width_at_0_K_eV": {"HSE06": 0.53, "DD-r²SCAN": 0.55, "HISS": 0.56}, "absorbed_light_that_frees_the_carrier_eV": {"HSE06": 2.55, "DD-r²SCAN": 2.96, "HISS": 3.01, "r²SCAN": 2.32}, "doubts_on_the_cross_section": "With the coupling at O_N–v_N(+1) instead, HSE06 gives 2.9e-16 cm². An attractive centre often captures much faster through its hydrogen-like states.", "direct_multiphonon_cross_section_at_300_K_cm²": {"HSE06": 4.6e-18, "DD-r²SCAN": 1.6e-19, "HISS": 2e-19, "r²SCAN": 3e-17}, "its_range_among_the_hybrids_in_decades": 1.5, "in_HSE06": {"coupling_eV_per_u½Å": 0.0041, "coupling_taken_at": "O_N–v_N(0)", "Sommerfeld_factor_at_300_K": 11.0, "coefficient_at_300_K_cm³_per_s": 9.8e-11, "cross_section_cm²": {"150 K": 5.7e-18, "450 K": 5.7e-18}, "its_activation_energy_near_300_K_eV": 0.01}}, "hole_capture": {"reaction": "O_N–v_N(0) + h⁺ → O_N–v_N(+1)", "centre": "neutral", "energy_released_eV": {"HSE06": 3.9, "DD-r²SCAN": 4.58, "HISS": 4.54, "r²SCAN": 3.44}, "barrier_on_the_curves_eV": {"HSE06": "over 2.5", "DD-r²SCAN": "over 2.5", "HISS": "over 2.5"}, "Marcus's_barrier_eV": {"HSE06": "over 2.5", "DD-r²SCAN": "over 2.5", "HISS": "over 2.5", "r²SCAN": 2.03}, "emitted_light_eV": {"HSE06": 3.05, "DD-r²SCAN": 3.68, "HISS": 3.61, "r²SCAN": 2.58}, "its_width_at_0_K_eV": {"HSE06": 0.56, "DD-r²SCAN": 0.58, "HISS": 0.58, "r²SCAN": 0.56}, "absorbed_light_that_frees_the_carrier_eV": {"HSE06": 4.73, "DD-r²SCAN": 5.46, "HISS": 5.43, "r²SCAN": 4.25}, "doubts_on_the_cross_section": "In HSE06 the capture releases over three times its relaxation energy, where one vibration gives far too little, and other routes usually take over.", "direct_multiphonon_cross_section_at_300_K_cm²": {"HSE06": "under 1e-24", "DD-r²SCAN": "under 1e-24", "HISS": "under 1e-24", "r²SCAN": "under 1e-24"}, "in_HSE06": {"coupling_eV_per_u½Å": 0.0022, "coupling_taken_at": "O_N–v_N(+1)", "Sommerfeld_factor_at_300_K": 1.0}}, "agreement_between_methods": {"the_level_lies": {"in the gap's upper half": "HSE06, DD-r²SCAN, HISS and r²SCAN"}, "the_lower_barrier_on_the_curves_is": {"the electron's": "HSE06, DD-r²SCAN, HISS and r²SCAN"}, "the_electron's_capture_is": {"inverted": "HSE06, DD-r²SCAN, HISS and r²SCAN"}, "the_hole's_capture_is": {"inverted": "HSE06, DD-r²SCAN, HISS and r²SCAN"}, "range_of_λ_among_the_hybrids_as_percent_of_its_mean": 8}, "atoms_in_HSE06": {"orbital_that_takes_the_carrier": "By Löwdin's projections at x = 0.5 and one k-point, which can make like atoms differ, it has 22% on Al2 (mostly p), 14% on Al5 (mostly p), 13% on Al4 (mostly p), 10% on Al1 (mostly p) and 6% on O1 (mostly p), and 3% on the half of the atoms that is furthest from the defect.", "bonds_and_near_distances_that_change_most_Å_from_+1_to_0": ["Al1–Al2 2.914 → 2.720", "Al4–Al5 3.044 → 2.875", "Al2–O1 1.987 → 2.097", "Al1–N1 1.917 → 1.989", "Al3–O1 1.901 → 1.831", "Al1–Al4 3.120 → 3.069", "N3–Al4 1.904 → 1.952", "N4–Al5 1.903 → 1.950", "N2–Al2 1.882 → 1.925"], "shortest_distances_between_a_vacancy's_neighbours_Å": ["Al–Al 2.91 → 2.72 (3.07 in the perfect crystal)", "Al–Al 3.04 → 2.87 (3.11 in the perfect crystal)", "Al–Al 3.10 → 3.06 (3.07 in the perfect crystal)", "Al–Al 3.10 → 3.07 (3.07 in the perfect crystal)", "Al–Al 3.12 → 3.07 (3.11 in the perfect crystal)", "Al–Al 3.13 → 3.08 (3.11 in the perfect crystal)"], "columns": "atom | place at x = 0, in Å from the defect's middle | move to x = 1, in Å | moments at x = 0 and 1, in μB | Bader charges likewise", "nearest_atoms": ["O1 | 0.82 0.47 -1.31 | 0.10 0.05 -0.11 | 0.06 0.00 | -1.83 -1.84", "Al1 | 0.71 0.41 1.81 | -0.03 -0.01 -0.11 | 0.10 0.00 | 2.14 2.25", "Al2 | -0.77 -0.44 -0.55 | 0.06 0.04 0.06 | 0.19 0.00 | 1.56 1.12", "Al3 | 0.76 0.44 -3.21 | 0.02 0.01 -0.04 | 0.01 0.00 | 2.50 2.50", "Al4 | -2.41 0.37 1.95 | 0.03 -0.08 0.03 | 0.12 0.00 | 1.95 1.79", "Al5 | -0.89 -2.27 1.95 | -0.06 0.06 0.03 | 0.13 0.00 | 1.94 1.76", "Al6 | 2.34 -0.49 -0.60 | -0.03 0.01 0.01 | 0.02 0.00 | 2.49 2.49", "Al7 | 0.74 2.27 -0.59 | 0.00 -0.03 0.01 | 0.02 0.00 | 2.49 2.49", "N1 | 0.70 0.41 3.73 | -0.01 -0.01 -0.04 | 0.00 0.00 | -2.48 -2.48", "N2 | -0.81 -2.22 -1.16 | -0.01 0.01 0.00 | 0.01 0.00 | -2.48 -2.49", "N3 | -2.36 2.17 1.32 | 0.01 -0.03 0.02 | 0.00 0.00 | -2.48 -2.47", "N4 | 0.69 -3.12 1.33 | -0.03 0.03 0.02 | 0.00 0.00 | -2.48 -2.47"]}, "curves_in_HSE06": {"columns": "x | Q in u½Å | the cell's energy in eV above its own minimum, of O_N–v_N(+1) | of O_N–v_N(0). Brackets mark a point that the curve leaves out, as one charge's electrons are changing their state there or before it, and a dash one that wasn't obtained.", "points": ["-2.37 | -3.40 | 2.721 | –", "-1.53 | -2.20 | 1.324 | (3.113)", "-0.98 | -1.40 | 0.588 | (2.166)", "-0.46 | -0.67 | 0.137 | 1.284", "0.00 | 0.00 | 0.000 | 0.626", "0.25 | 0.36 | 0.040 | 0.359", "0.50 | 0.72 | 0.163 | 0.162", "0.75 | 1.08 | 0.368 | 0.041", "1.00 | 1.44 | 0.657 | 0.000", "1.46 | 2.10 | 1.414 | 0.147", "1.93 | 2.78 | 2.485 | 0.609", "2.40 | 3.45 | 3.867 | 1.409", "2.88 | 4.15 | 5.622 | 2.611"]}, "host_crystal": {"primitive_cell_Å": ["3.1071 0.0000 0.0000", "-1.5536 2.6908 0.0000", "0.0000 0.0000 4.9789"], "supercell_matrix": [[-4, 0, 0], [1, -2, 2], [2, 5, 0]], "nearest_image_Å": 12.4, "means_over_directions_in_r²SCAN": {"optical_permittivity": 4.24, "static_permittivity": 8.23, "mean_longitudinal_optical_phonon_meV": 113}, "masses_of_one_band_and_valley_in_HSE06": {"electron": {"density_of_states": 0.3, "harmonic_mean": 0.3}, "hole": {"density_of_states": 1.6, "harmonic_mean": 0.64}}}, "run_times": ["HSE06 relaxation and search for lower electronic states in our DFT code, 3 runs (159 atoms): 21 to 30 s each on one H100.", "HSE06 in our DFT code: both charges' relaxations, the points of both curves, and the searches for lower electronic states (159 atoms): 138 s on one H100.", "HSE06 relaxation of the perfect supercell, and band edges in the primitive cell, in our DFT code (160 atoms): 10 s on one H200.", "HSE06 electron–phonon couplings with the band edges in our DFT code (159 atoms): 90 s on one H100.", "DD-r²SCAN in our DFT code: both charges' relaxations, the points of both curves, and the searches for lower electronic states (159 atoms): 214 s on one H100.", "DD-r²SCAN relaxation of the perfect supercell, and band edges in the primitive cell, in our DFT code (160 atoms): 15 s on one H200.", "HISS in our DFT code: both charges' relaxations, the points of both curves, and the searches for lower electronic states (159 atoms): 180 s on one H100.", "HISS relaxation of the perfect supercell, and band edges in the primitive cell, in our DFT code (160 atoms): 26 s on one H200.", "r²SCAN in our DFT code: both charges' relaxations, the points of both curves, and the searches for lower electronic states (159 atoms): 614 s on 32 vCPUs (Intel Xeon 6975P-C).", "r²SCAN relaxation of the perfect supercell, and band edges in the primitive cell, in our DFT code (160 atoms): 20 s on one H200."]}